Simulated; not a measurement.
{"formula": "Ta2VB6", "space_group": "P6/mmm", "property": "magnetic ground state among collinear orders", "method": {"name": "r²SCAN", "program": "dft", "known_error": "On metals of V to Ni other than oxides and halides in our tests, it told rightly whether a magnet has a net moment or is an antiferromagnet in 82 of 96, made strong magnets' net moments 14% too large on average, and gave moments to 13 of 22 that have no magnetic order. Its competing phases and elements may have used any of our builds. Put on one zero, their energies agreed within 0.13 meV per atom in nine of ten, but about one magnetic run in fifty ended in another state."}, "notes": ["The moments are spins alone, and a site's is that within a sphere whose radius is about 0.4 of its atom's shortest bond.", "The values with spin–orbit coupling rest on a further run, with no atom moved and the spins started along c. All the others leave it out.", "The polarisation is averaged over about 0.1 eV.", "Moments that are too large can reverse the polarisation's sign, as they do in iron.", "In our tests r²SCAN made most magnetic metals' net moments too large, a few by over half. A weak moment can be several times too large, and even a large one may not be real."], "caution": "Some of these results are doubtful; see the notes after them.", "structure": {"cell": {"a": 5.281, "c": 3.276}, "sites": [["Ta", "2c", "1/3", "2/3", 0], ["V", "1a", 0, 0, 0], ["B", "6k", 0.3292, 0, 0.5]], "relaxed_in": "r²SCAN", "starting_structure": "a calculated one from the Alexandria database"}, "values": {"magnetic_order": "ferromagnetic", "kind_of_order_is_decided_in_this_method": false, "net_moment_μB_per_formula_unit": 1.23, "magnetisation_T": 0.18, "site_moments_μB": {"V": 1.11}, "spin_polarisation_at_fermi_level_percent": 21, "with_spin_orbit": {"sizes_of_spin_moments_μB": {"V": 1.09}, "net_spin_moment_μB_per_formula_unit": 1.19}, "without_it_on_the_same_k_points": {"sizes_of_spin_moments_μB": {"V": 1.08}, "net_spin_moment_μB_per_formula_unit": 1.17}, "list_of_orders": [{"order": "parallel spins", "energy_meV_per_magnetic_atom": 0}, {"order": "spins opposed in none of the V–V pairs at 3.27 Å and 2/3 at 5.28 Å", "energy_meV_per_magnetic_atom": 2.7}, {"order": "spins opposed in all of the V–V pairs at 3.27 Å and 2/3 at 5.28 Å", "energy_meV_per_magnetic_atom": 28}, {"order": "spins opposed in half of the V–V pairs at 3.27 Å and 2/3 at 5.28 Å", "energy_meV_per_magnetic_atom": 37}]}, "ground_state": {"method": "r²SCAN", "program": "dft", "energy_above_hull_meV_per_atom": 43}, "notes_on_the_results": {"notes": ["By their coarse meshes of k-points, the list's energies can be several meV off.", "The magnetic order is undecided, since the lowest states are too close to rank with confidence. One of them has opposed spins and no net moment, and the values are for another.", "This is the lowest state found from seven collinear starts. The list's distances and energies, per V, are from rougher runs with fewer k-points, on the structure relaxed from parallel spins. With the two compared states relaxed and with the full k-points, the best other state lies 2.5 meV per V higher. The list leaves out further states, from +60 up."]}}